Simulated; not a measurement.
{"property": "capture of carriers at a defect's level", "host": "bixbyite In₂O₃", "formula": "In2O3", "space_group": "Ia-3", "defect": "N on a site of O next to an interstitial F", "symbol": "N_O–F_i", "level": "(+3/+2)", "method": "Every value is calculated by DFT, and not measured, in our plane-wave PAW DFT code. Each is under its method's name: the screened hybrid HSE06; DD-r²SCAN, which is r²SCAN with a share of 1/ε∞ = 0.232 of unscreened exact exchange; the middle-range hybrid HISS; or plain r²SCAN, whose gap is too narrow. The cell has 160 sites, on r²SCAN's lattice, with one mean-value k-point and smooth cutoffs centred on 510 eV (HSE06 and HISS) and 570 eV (DD-r²SCAN and r²SCAN). Each charge's start came from a search of many sites, shapes and spins in r²SCAN and HSE06, on an earlier build. HSE06 relaxed those starts. To find two states that a downhill path joins, one charge's structure is then given the other charge and relaxed. Each method relaxed both states at those spins, and followed each along the line through the minima, with closed shells kept unpolarised. Lower electronic states were searched for at both minima's structures, and not at the other points. The points take a looser SCF tolerance than the default, which moved a test's energy by under 0.2 meV. Where the carrier leaves its orbital on the defect, the difference of the two curves is extended as a straight line. Levels have Kumagai and Oba's correction (Phys. Rev. B 89, 195205), and count from that method's own band edges. The ions beyond the cell are added, as a second vibration that a point charge displaces, to the relaxation energies, Huang–Rhys factors, light, barriers and cross-sections. Cross-sections follow Alkauskas, Yan and Van de Walle (Phys. Rev. B 90, 075202), on each method's anharmonic curves. All take HSE06's electron–phonon coupling with the bands within 26 meV of the edge, uncorrected for the cell's charge, and a point charge's Sommerfeld factor at HSE06's harmonic mean mass. That analysis is by our own code. There is no spin–orbit coupling, dispersion term, vibrational entropy or narrowing of the gap by vibrations.", "lab_check": {"result": "This kind missed most of the marks that were set before it was compared with measurements. Only its levels passed. The figures are HSE06's, mostly for Si, Ge and GaN, and no gate oxide or silicon nitride was checked.", "levels": "Passed in HSE06 and DD-r²SCAN, and missed in the other two. 55 of 57 were found, and missed by 0.13 eV on average (10% of the gap), and by up to 0.67. DD-r²SCAN's missed by 0.13, HISS's by 0.18 and r²SCAN's by 0.28. Differences within a host missed by 0.14 eV, which is 90% of their mean size, though those over 0.2 eV had the right sign in 93% of pairs. The only three in oxides (Ga₂O₃ and ZnO) were all about 0.4 eV too shallow (34 to 71% of their depth). HSE06's gaps of GaN and AlN are 8% too narrow, and the other hybrids' 5 to 16% too wide. Oxides' gaps may be further off.", "relaxation_energies": "Missed. 20 were too large by 0.17 eV on average (53% of the measured mean), as an offset and not a factor, and the other hybrids' were larger still. In GaN about 0.07 eV of that comes from how the measured ones are defined. Changes within a host were good to 28%, and those over 0.1 eV had the right sign in 96% of pairs. Ten phonon energies were 37% too low, largely as they leave out the ions beyond the cell.", "light": "Missed. All 16 energies were too low, by 0.45 eV on average (17%; DD-r²SCAN's missed by 12% and HISS's by 11%) and by up to 1.3 in ZnO, though changes over 0.2 eV within a host all had the right sign. Ten widths in GaN were within 11% on average, but their order was unreliable.", "cross_sections": "Missed badly. 30 of 44 got a value. The 16 that release under three times their relaxation energy were off by a median factor of 10, and by up to 10⁵. The other 14 were off by a median factor of about 6,000, and by up to 10¹⁰ or more, nearly all too low, as were all 7 at attractive centres.", "barriers": "Missed. The cross-sections' own had a value for only 11, which missed by 0.02 eV on average, or as much as their size. Of the 16 classical barriers on the curves, 8 were under 0.1 eV, and the rest were 0.12 to 2.3 eV. So a high barrier or a small cross-section here doesn't show that the real capture is slow."}, "known_error": "A random sample, of 69 levels of 25 defects, was repeated in HSE06 in a cell about twice as large, at one k-point. In gaps over 2 eV the levels moved by 0.3% of the gap on average, the relaxation energies by 1.5% of their mean and the barriers by 5% of theirs. In narrower gaps those were 1.3%, 7% and 27%, the last mostly in a few cases. Cross-sections typically moved under twofold, but at worst by over 10⁵ (in Ge). By the later, fuller set of those repeats, about one in nine distances between the minima, and one in seven Huang–Rhys factors, moved by 10% or more. Searching 26 crossings in all coordinates changed their barriers by about 20% of their mean, and lowered 5 by over 0.1 eV. In a small cell, VASP's HSE06 repeated 172 sums of the two relaxation energies to 0.3% of their mean in the wider gaps, and to 0.5% in the narrower. In one more it ended in another electronic state, and was 55% higher. A barrier that rests on an extended curve is rough. Searching 61 defects again, with three times the random moves, found a lower state at 7 of their 183 stable charges (4%).", "definitions": "Q is the mass-weighted distance along the straight line from the higher charge's minimum (x = 0) to the lower's (x = 1). A charge's relaxation energy is its energy at the other's structure above its own minimum. Its phonon energy is from the cell's curvature along Q about that minimum, and its Huang–Rhys factor counts the phonons in its relaxation. A barrier on the curves is the least classical energy at which the two states meet, with the carrier at its band's edge. Tunnelling or a crossing off the line can make a real activation energy far lower, and a repulsive centre's field adds to it. Marcus's is (released − λ)²/4λ, for the mean relaxation energy λ, where the two are within twofold. A capture is inverted if it releases more than the final charge's relaxation energy. Light's energies are vertical ones, between the level and that band's edge. They're given where they lie in the gap and both charges keep the carrier on the defect, and don't show that it glows. A width is at half height, for a Gaussian. It takes one vibration along the line for all those in the cell, and so is narrower than they would give wherever soft and stiff ones both take part. A cross-section is for direct capture by many phonons alone, into one final structure, and is the coefficient over √(3kT/m), with the density-of-states mass. It leaves out capture through excited or hydrogen-like states, other vibrations, Auger capture and light, so a real one can be far larger. The carrier is taken to be in its band, though many oxides trap holes by themselves. A host's atom between the sites, with an empty site beside it, has sometimes just swung aside by about 1 Å, with its bonds whole. A small v is a vacancy.", "notes_with_values_in_HSE06_unless_they_name_another_method": ["In this host HSE06 traps a hole with no defect, about 0.12 eV from its band's edge. So a defect binds one only by as much as its level is deeper than that.", "Some of these results are doubtful; see the notes after them."], "band_gap_eV": {"HSE06": 2.6, "DD-r²SCAN": 3.52, "HISS": 3.55, "r²SCAN": 1.67}, "level_above_valence_band_eV": {"HSE06": 0.22, "DD-r²SCAN": 0.87, "HISS": 0.84, "r²SCAN": -0.34}, "distance_between_the_minima_u½Å": {"HSE06": 5.41, "DD-r²SCAN": 5.34, "HISS": 5.38, "r²SCAN": 5.2}, "longest_move_of_an_atom_Å": {"HSE06": 0.56, "DD-r²SCAN": 0.55, "HISS": 0.55, "r²SCAN": 0.53}, "part_of_each_relaxation_energy_from_ions_beyond_the_cell_eV": 0.22, "states": [{"charge": 3, "net_spin_μB": 1, "structure_in_HSE06": "One F lies between the sites, with 4 In at 2.13 to 2.64 Å and 5 O at 2.29 to 2.65 Å. One N lies 0.91 Å from a 4-fold site of O, with 1 O at 1.25 Å and 1 In at 2.31 Å. Those two atoms are 4.96 Å apart. Of the host's other atoms, these have drawn apart: In–O from 2.23 to 3.20 Å and In–O from 2.21 to 3.13 Å.", "relaxation_is_a_rough_one_from_an_extended_curve_in": "HSE06, DD-r²SCAN, HISS and r²SCAN", "relaxation_energy_eV": {"HSE06": 1.26, "DD-r²SCAN": 1.49, "HISS": 1.54, "r²SCAN": 0.85}, "phonon_energy_meV": {"HSE06": 20, "DD-r²SCAN": 21, "HISS": 22, "r²SCAN": 17}, "Huang_Rhys_factor": {"HSE06": 54.0, "DD-r²SCAN": 62.0, "HISS": 62.0, "r²SCAN": 40.0}}, {"charge": 2, "net_spin_μB": 2, "structure_in_HSE06": "One F lies between the sites, with 4 In at 2.24 to 2.27 Å and 6 O at 2.45 to 2.56 Å. One N lies 0.94 Å from a 4-fold site of O, with 1 O at 1.25 Å and 1 In at 2.28 Å. Those two atoms are 4.56 Å apart. Of the host's other atoms, these have drawn apart: In–O from 2.23 to 3.18 Å.", "relaxation_energy_eV": {"HSE06": 1.7, "DD-r²SCAN": 1.75, "HISS": 1.78, "r²SCAN": 1.5}, "phonon_energy_meV": {"HSE06": 28, "DD-r²SCAN": 28, "HISS": 28, "r²SCAN": 27}, "Huang_Rhys_factor": {"HSE06": 57.0, "DD-r²SCAN": 58.0, "HISS": 60.0, "r²SCAN": 50.0}}], "electron_capture": {"reaction": "N_O–F_i(+3) + e⁻ → N_O–F_i(+2)", "centre": "attractive", "energy_released_eV": {"HSE06": 2.39, "DD-r²SCAN": 2.65, "HISS": 2.7, "r²SCAN": 2.01}, "barrier_rests_on_an_extended_curve_in": "r²SCAN", "barrier_on_the_curves_eV": {"r²SCAN": 0.06}, "Marcus's_barrier_eV": {"HSE06": 0.14, "DD-r²SCAN": 0.17, "HISS": 0.16, "r²SCAN": 0.15}, "emitted_light_eV": {"HSE06": 0.69, "DD-r²SCAN": 0.91, "HISS": 0.92, "r²SCAN": 0.52}, "its_width_at_0_K_eV": {"HSE06": 0.46, "DD-r²SCAN": 0.47, "HISS": 0.48}, "doubts_on_the_cross_section": "The coupling along the line is very weak, as it is where symmetry forbids it, so other vibrations, or a band just past the edge, may carry the capture. An attractive centre often captures much faster through its hydrogen-like states.", "direct_multiphonon_cross_section_at_300_K_cm²": {"HSE06": 5.4e-18, "DD-r²SCAN": 9.6e-19, "HISS": 8.6e-19, "r²SCAN": 1.3e-17}, "its_range_among_the_hybrids_in_decades": 0.8, "in_HSE06": {"coupling_eV_per_u½Å": 0.0021, "coupling_taken_at": "N_O–F_i(+3)", "Sommerfeld_factor_at_300_K": 22.0, "coefficient_at_300_K_cm³_per_s": 1.4e-10, "cross_section_cm²": {"150 K": 2.4e-18, "450 K": 8.2e-18}, "its_activation_energy_near_300_K_eV": 0.03}}, "hole_capture": {"reaction": "N_O–F_i(+2) + h⁺ → N_O–F_i(+3)", "centre": "repulsive", "energy_released_eV": {"HSE06": 0.22, "DD-r²SCAN": 0.87, "HISS": 0.84, "r²SCAN": -0.34}, "barrier_rests_on_an_extended_curve_in": "HSE06, DD-r²SCAN and r²SCAN", "barrier_on_the_curves_eV": {"DD-r²SCAN": 0.09}, "Marcus's_barrier_eV": {"HSE06": 0.27, "DD-r²SCAN": 0.09, "HISS": 0.1, "r²SCAN": 0.49}, "absorbed_light_that_frees_the_carrier_eV": {"HSE06": 1.91, "DD-r²SCAN": 2.61, "HISS": 2.63, "r²SCAN": 1.15}, "doubts_on_the_cross_section": "A point charge overstates the repulsion of so heavy or weakly screened a carrier.", "direct_multiphonon_cross_section_at_300_K_cm²": {"HSE06": "under 1e-24", "DD-r²SCAN": "under 1e-24", "HISS": "under 1e-24", "r²SCAN": "under 1e-24"}, "in_HSE06": {"coupling_eV_per_u½Å": 0.01, "coupling_taken_at": "N_O–F_i(+3)", "Sommerfeld_factor_at_300_K": 2.3e-10}}, "agreement_between_methods": {"the_level_lies": {"in the gap's lower half": "HSE06, DD-r²SCAN and HISS", "outside the gap": "r²SCAN"}, "the_lower_barrier_on_the_curves_is": {"the electron's": "HSE06 and r²SCAN", "the hole's": "DD-r²SCAN and HISS"}, "the_electron's_capture_is": {"inverted": "HSE06, DD-r²SCAN, HISS and r²SCAN"}, "the_hole's_capture_is": {"not inverted": "HSE06, DD-r²SCAN, HISS and r²SCAN"}, "range_of_λ_among_the_hybrids_as_percent_of_its_mean": 11}, "atoms_in_HSE06": {"orbital_that_takes_the_carrier": "By Löwdin's projections at x = 0.4 and one k-point, which can make like atoms differ, it has 74% on O2 (mostly p), 5% on F1 (mostly p) and 5% on O9 (mostly p), and 3% on the half of the atoms that is furthest from the defect.", "bonds_and_near_distances_that_change_most_Å_from_+3_to_+2": ["In1–O2 3.134 → 2.307", "In6–F1 2.640 → 2.256", "In5–F1 2.616 → 2.271", "In1–O7 2.156 → 2.298", "O2–In7 2.259 → 2.142", "In1–F1 2.130 → 2.242"], "columns": "atom | place at x = 0, in Å from the defect's middle | move to x = 1, in Å | moments at x = 0 and 1, in μB | Bader charges likewise", "nearest_atoms": ["N1 | 2.06 -1.29 0.52 | 0.04 -0.02 0.02 | 1.10 1.09 | -0.14 -0.14", "F1 | -2.06 1.29 -0.52 | 0.56 0.01 0.02 | -0.06 0.00 | -0.79 -0.81", "O1 | 2.97 -1.25 1.38 | 0.03 0.01 0.02 | 0.59 0.60 | -0.68 -0.68", "In1 | -2.79 -0.28 -1.76 | -0.10 0.18 0.19 | 0.00 0.00 | 2.01 2.02", "In2 | -2.50 2.86 0.96 | -0.06 -0.14 -0.08 | -0.01 0.00 | 2.04 2.02", "O2 | -4.10 1.45 0.51 | 0.21 -0.23 -0.46 | -0.82 0.00 | -0.76 -1.30", "In3 | 2.48 -3.52 0.93 | 0.00 -0.01 -0.01 | 0.06 0.06 | 1.93 1.93", "O3 | -1.34 0.74 -2.88 | -0.07 -0.02 0.00 | 0.00 0.00 | -1.29 -1.29", "O4 | -0.91 3.62 -0.40 | 0.00 0.05 -0.03 | 0.00 0.00 | -1.30 -1.30", "O5 | -1.54 1.28 2.04 | -0.02 -0.04 0.03 | 0.00 0.00 | -1.30 -1.30", "In4 | 2.24 0.00 -1.75 | 0.02 0.01 0.00 | 0.04 0.03 | 1.95 1.95", "In5 | -0.26 0.05 0.92 | 0.02 0.00 0.00 | 0.03 0.03 | 1.98 1.99", "In6 | -0.11 2.37 -1.94 | 0.00 -0.01 0.02 | 0.00 0.00 | 2.01 2.02", "O6 | -1.23 -1.22 -0.51 | -0.02 -0.01 0.04 | 0.00 0.00 | -1.29 -1.29", "In7 | -5.15 2.39 -1.26 | 0.00 -0.03 0.01 | -0.01 0.00 | 1.98 1.98", "O7 | -3.73 -1.53 -3.24 | 0.01 0.03 0.05 | 0.00 0.00 | -1.30 -1.31", "O8 | -6.49 0.80 -0.51 | -0.04 0.02 0.01 | 0.00 0.00 | -1.30 -1.31", "O9 | -6.14 1.28 2.28 | -0.01 0.01 0.02 | -0.05 0.00 | -1.29 -1.31"]}, "curves_in_HSE06": {"columns": "x | Q in u½Å | the cell's energy in eV above its own minimum, of N_O–F_i(+3) | of N_O–F_i(+2). Brackets mark a point that the curve leaves out, as one charge's electrons are changing their state there or before it, and a dash one that wasn't obtained.", "points": ["-1.18 | -6.38 | 2.610 | (4.826)", "-0.89 | -4.82 | 1.417 | (3.650)", "-0.61 | -3.29 | 0.623 | (2.872)", "-0.33 | -1.77 | 0.169 | 2.434", "0.00 | 0.00 | 0.000 | 1.473", "0.20 | 1.08 | 0.054 | 1.002", "0.40 | 2.16 | 0.201 | 0.611", "0.60 | 3.25 | 0.400 | 0.302", "0.80 | 4.33 | (0.576) | 0.086", "1.00 | 5.41 | (0.704) | 0.000", "1.26 | 6.84 | (0.968) | 0.231", "1.41 | 7.63 | – | 0.655", "1.56 | 8.43 | – | 1.473", "1.69 | 9.12 | – | 2.686"]}, "host_crystal": {"primitive_cell_Å": ["5.0785 5.0785 5.0785", "5.0785 -5.0785 -5.0785", "-5.0785 5.0785 -5.0785"], "supercell_matrix": [[-1, 1, 0], [-1, -1, -2], [-1, -2, -1]], "nearest_image_Å": 14.4, "means_over_directions_in_r²SCAN": {"optical_permittivity": 4.31, "static_permittivity": 10.5, "mean_longitudinal_optical_phonon_meV": 70}, "masses_of_one_band_and_valley_in_HSE06": {"electron": {"density_of_states": 0.22, "harmonic_mean": 0.22}, "hole": {"density_of_states": 5.0, "harmonic_mean": 4.4}}}, "notes_on_the_results": {"notes_with_values_in_HSE06_unless_they_name_another_method": ["This N_O–F_i(+3) lies 0.89 eV above the lowest that was found at that charge, and so is metastable. The level between the two charges' lowest states is at -0.05 eV from the valence band's edge.", "The search for starts, in HSE06 or r²SCAN, met a state well under its own lowest N_O–F_i(+3), at this charge or another, in which the host had rearranged further or another defect had formed. That state wasn't taken as a start.", "N_O–F_i(+3) has opposed moments, and may be a broken-symmetry stand-in for its true spin state.", "In N_O–F_i(+3) the parts have moved apart.", "This N_O–F_i(+2) lies 1.15 eV above the lowest that was found at that charge, which is no longer the defect as it's named. The level between the two charges' lowest states is at -0.05 eV from the valence band's edge.", "N_O–F_i(+2) is never the lowest charge among the forms that keep its name (a negative U), by at least 0.01 eV: +3 and +1 are equal at 1.10 eV from the valence band's edge.", "The search for starts, in HSE06 or r²SCAN, met a state well under its own lowest N_O–F_i(+2), at this charge or another, in which the host had rearranged further or another defect had formed. That state wasn't taken as a start.", "In DD-r²SCAN the carrier changes its orbital on the defect between the minima. The curves keep to one orbital, so barriers beyond that change are less sure.", "In r²SCAN the level lies outside the gap, so one of the two charges would give up its carrier to a band.", "In r²SCAN N_O–F_i(+2) changes its electronic state on the way to the conduction band, probably as its remaining hole hops to the carrier's atom. Its curve is extended from before that change.", "With no defect, this host traps two holes in HSE06 as an O–O bond, and this level is little deeper than that, if at all. "]}, "run_times": ["HSE06 relaxation and search for lower electronic states in our DFT code, 4 runs (161 atoms): 26 to 63 s each on one H100.", "HSE06 in our DFT code: both charges' relaxations, the points of both curves, and the searches for lower electronic states (161 atoms): 295 s on one H100.", "HSE06 relaxation of the perfect supercell, and band edges in the primitive cell, in our DFT code (160 atoms): 18 s on one H200.", "HSE06 electron–phonon couplings with the band edges in our DFT code (161 atoms): 178 s on one H100.", "DD-r²SCAN in our DFT code: both charges' relaxations, the points of both curves, and the searches for lower electronic states (161 atoms): 584 s on one H100.", "DD-r²SCAN relaxation of the perfect supercell, and band edges in the primitive cell, in our DFT code (160 atoms): 16 s on one H100.", "HISS in our DFT code: both charges' relaxations, the points of both curves, and the searches for lower electronic states (161 atoms): 425 s on one H100.", "HISS relaxation of the perfect supercell, and band edges in the primitive cell, in our DFT code (160 atoms): 38 s on one H200.", "r²SCAN in our DFT code: both charges' relaxations, the points of both curves, and the searches for lower electronic states (161 atoms): 1,926 s on 32 vCPUs (Intel Xeon 6975P-C).", "r²SCAN relaxation of the perfect supercell, and band edges in the primitive cell, in our DFT code (160 atoms): 84 s on 32 vCPUs (Intel Xeon)."]}